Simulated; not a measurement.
{"formula": "Tl2S5", "space_group": "P2_12_12_1", "property": "large polarons", "method": {"name": "r²SCAN+rVV10, by Fröhlich's model and Feynman's solution of it, from the band masses, the Born charges and the vibrations at Γ, with the response to a field in r²SCAN", "program": "dft", "known_error": "In our tests on six simple semiconductors and halides, the electrons' coupling lay within 20% of the value that follows from measurements in five (listed by Devreese, arXiv:cond-mat/0004497) and was half of it in CuCl (whose measured phonon we took from memory), and holes, edges of d or f bands and compounds of Pb, Bi or Po weren't tested."}, "notes": ["Spin–orbit coupling is left out. Where an edge is made of the levels of Tl, other than s levels, it can change that carrier's mass severalfold, and the other values change with the mass.", "Masses are in electron masses, at the polar phonons' energy from each band edge, and α is the Fröhlich coupling. The model leaves out short-range forces, which can trap a carrier whatever its α.", "Here k is in the reciprocal vectors of the cell that is given.", "The remaining notes are on the crystal's structure and ground state.", "The gap in r²SCAN+rVV10 is typically 20 to 30% too narrow, by our tests."], "caution": "Some of these results are doubtful; see the notes after them.", "values": {"electron_frohlich_coupling": 2.81, "electron_polaron_binding_meV": 41, "electron_polaron_mass_m_e": 1.9, "hole_frohlich_coupling": 3.78, "hole_polaron_binding_meV": 55, "hole_polaron_mass_m_e": 4.6, "mean_longitudinal_polar_phonon_meV": 14}, "structure": {"cell": {"a": 6.53, "b": 6.656, "c": 16.552}, "sites": [["Tl", "4a", 0.075, 0.2047, 0.3516], ["Tl", "4a", 0.1635, 0.4018, 0.9684], ["S", "4a", 0.0683, 0.7473, 0.327], ["S", "4a", 0.0745, 0.6211, 0.6997], ["S", "4a", 0.082, 0.3687, 0.6247], ["S", "4a", 0.0759, 0.9339, 0.9792], ["S", "4a", 0.2692, 0.8312, 0.6493]], "relaxed_in": "r²SCAN+rVV10", "starting_structure": "a measured one from the Crystallography Open Database"}, "ground_state": {"method": "r²SCAN+rVV10", "program": "dft", "energy_above_hull_meV_per_atom": 0, "magnetic_order": "none"}, "notes_on_the_results": {"notes": ["ε∞ is 6.73 and ε₀ is 15.7, and 1/ε∞ − 1/ε₀, as a mean over directions, is 0.0851. The longitudinal polar modes that screen most lie between 8 and 22 meV.", "Electrons, at a point near k = (0.3, 0, 0): the conductivity mass is 1.0, and α uses ⟨√m⟩² = 1.0. Summed over the polar modes, α is 2.81, and with a mean phonon of 14 meV the length √(ħ/2mω) is 16.1 Å. The polaron is bound by 40.8 meV, and its mass is 1.9.", "Holes, at a point near k = (0, 0.4, 0): the conductivity mass is 1.8, and α uses ⟨√m⟩² = 1.9. Summed over the polar modes, α is 3.78, and with a mean phonon of 14 meV the length √(ħ/2mω) is 12.0 Å. The polaron is bound by 55.5 meV, and its mass is 4.6. At 0.36 Å⁻¹ from this edge the band is still within 0.05 eV of it, where even the heaviest fitted mass would put it 0.14 eV away. So the band is flatter along that way than the model takes it to be, or has another valley there, and these carriers' values are rough.", "The lowest vibration at Γ, at 19 cm⁻¹, is too near zero to tell whether the crystal would distort."]}, "run_times": {"this_property": ["r²SCAN+rVV10 finite-difference Γ-point phonons with their ground state (28 atoms, 24 k-points): 15 s on one H100 GPU.", "r²SCAN DFPT permittivity and Born charges with their ground state (28 atoms, 24 k-points, further k-points of its own for the field's response): 69 s on 16 vCPUs (AMD EPYC).", "r²SCAN+rVV10 single point with band energies, 2 runs (28 atoms, 18 k-points, bands at 98 k-points): 83 to 95 s each on 16 vCPUs (Intel Xeon).", "Together these used 66 vCPU-minutes and 15 s of an H100."]}}